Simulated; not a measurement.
{"formula": "UPtGe", "space_group": "Imm2", "property": "orbital make-up of the electronic states", "method": {"name": "r²SCAN, with Löwdin's projections of the states", "program": "our DFT code", "known_error": "In our tests on 61 crystals, our DFT code and VASP agreed within 0.05 eV on a centre and 1 point on a share nine times in ten, but another choice of orbitals often changes a share by 10 to 60% of itself, and typically moves a centre by 0.1 eV, or by 0.3 for an early metal's d and 0.7 for a metal's p."}, "notes": ["Our DFT code projects the states on free atoms' orbitals, made orthogonal by Löwdin's method, and our own script averages over energy, so counts and shares are approximate.", "A shell's centre is the mean energy of the middle 80% of its filled states, over all its element's atoms, and its marks are the means around their 10% and 90% points. Its count includes its share of the bonds, so a formally empty shell has one too.", "Energies are from the Fermi level, and states are counted down to −12 eV, or −17 for U 6d, Ge 4s and Ge 4p. A shell may have gaps between its marks, so its centre is a mean and needn't be a level. Weight in a distant band can pull a mark far out, and the centre too.", "In reality the 5f states of U are much changed by spin–orbit coupling and by correlation, which are left out, so their figures are only a rough guide.", "Densities of states are of both spins, and are converged to about 5%, except beside narrow peaks and in dips. Those at the Fermi level are averaged over about 0.1 eV, so beside a steep edge they take in its tail.", "The rest of the states lies in shells that aren't named, such as most elements' outer s, or in no orbital, as between the atoms. Most metals' empty p shells aren't projected on, so their neighbours' counts and shares take in part of that weight.", "The d shell of U is wide enough to take in part of the neighbours' states, so its weight in the filled states and at the Fermi level can be too high.", "These states are calculated without spin–orbit coupling, which would split Pt 5d.", "The remaining notes are on the crystal's structure and ground state.", "A partly filled 5f shell has several states in r²SCAN, and a calculation can end in one that is up to 0.1 eV per atom above the lowest, with another gap and another ranking of the magnetic orders. In our tests, r²SCAN's volumes for metals with moments on uranium ran from 4% too small to 7% too large.", "DFT can miss strong correlation in the 5f bands of uranium, so the real states at the Fermi level may be quite different.", "r²SCAN can give a metal moments that are too large, or that the real one lacks, and can choose the wrong order."], "caution": "The crystal's structure or ground state is in some doubt; see the notes after the results.", "values": {"filled_shells": {"U 6d": {"electrons_per_atom": 2.7, "centre_eV": -3.27, "lower_mark_eV": -8.1, "upper_mark_eV": -0.5}, "U 5f": {"electrons_per_atom": 2.9, "centre_eV": -0.81, "lower_mark_eV": -2.8, "upper_mark_eV": -0.2}, "Pt 5d": {"electrons_per_atom": 8.8, "centre_eV": -3.99, "lower_mark_eV": -5.4, "upper_mark_eV": -2.2}, "Ge 4s": {"electrons_per_atom": 1.3, "centre_eV": -9.05, "lower_mark_eV": -10.3, "upper_mark_eV": -3.2}, "Ge 4p": {"electrons_per_atom": 2.7, "centre_eV": -3.33, "lower_mark_eV": -5.9, "upper_mark_eV": -0.9}}, "states_at_the_fermi_level_per_eV_per_atom": 0.47, "mean_states_per_eV_per_atom_in_ranges_from_the_fermi_level": {"−1.5 to 0 eV": 0.98, "−0.3 to 0 eV": 0.87, "0 to 0.3 eV": 0.75, "0 to 1.5 eV": 1.32}, "shares_at_the_fermi_level_percent": {"U 5f": 55, "U 6d": 22, "Ge 4p": 9, "Pt 5d": 7, "Ge 4s": 1, "the rest": 5}, "states_at_the_fermi_level_per_eV_per_atom_of_its_element": {"U 6d": 0.32, "U 5f": 0.77, "Pt 5d": 0.11, "Ge 4s": 0.014, "Ge 4p": 0.13}}, "structure": {"cell": {"a": 4.375, "b": 7.252, "c": 7.582}, "sites": [["U", "2a", 0, 0, 0], ["U", "2b", 0, 0.5, 0.0559], ["Pt", "4d", 0, 0.2144, 0.3599], ["Ge", "4d", 0, 0.2848, 0.6892]], "relaxed_in": "r²SCAN", "starting_structure": "a measured one from the Crystallography Open Database"}, "ground_state": {"method": "r²SCAN", "program": "our DFT code", "energy_above_hull_meV_per_atom": 0, "magnetic_order": "antiferromagnetic"}, "notes_on_the_results": {"notes": ["Within 1.5 eV of the Fermi level the density of states, per eV and atom and averaged over about 0.1 eV, is highest (2.61) at the upper end of that range. Within 1.5 eV of the Fermi level it is lowest (0.47) at the Fermi level.", "The remaining notes are on the crystal's structure and ground state.", "The ground state's moments on uranium are the spins alone, without the orbital moments that spin–orbit coupling brings. The real moments on uranium, and their order, may be quite different, and in many such metals they vanish."]}, "run_times": {"this_property": ["Our DFT code, r²SCAN single point with density of states (12 atoms, 7×7×7 k-mesh, 13×13×13 k-mesh for the density of states, spin-polarised): 15 min on 16 vCPUs (AMD EPYC)."]}}